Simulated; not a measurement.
{"property": "XPS core-level shifts at a defect", "host": "wurtzite GaN", "formula": "GaN", "space_group": "P6_3mc", "defect": "an interstitial Ag", "symbol": "Ag_i(+1)", "charge": 1, "series": ["Core-level shifts of Ag in wurtzite GaN", "Core-level shifts of the host's atoms around an interstitial guest in wurtzite GaN"], "method": "Every value is calculated by DFT, and not measured, in the plane-wave PAW program VASP 6.6.1. The cell has 156 sites, on a lattice from r²SCAN in our DFT code, with one mean-value k-point, a cutoff of 410 eV, a finer grid for the density than usual and the PAW files Ag, Ga_d_GW and N. The start is the lowest state of this charge in an earlier search of many sites, shapes and spins, in r²SCAN and HSE06. Its relaxation is in the meta-GGA r²SCAN, as a closed shell. That state's bonds, charges and core levels are used to choose at most three atoms, within 5.5 Å of the defect. On that structure, r²SCAN, the screened hybrid HSE06 and the GGA PBEsol give each one's binding energy as the difference of two total energies (ΔSCF), without and with a whole core hole. Its electron leaves the cell, the valence electrons relax, and the atoms and the other core electrons are held. The hole has no spin, and there is no spin–orbit coupling. Such an energy holds a constant of the PAW file, so only its shift is given, from a reference in the same supercell. Our own code aligns each cell with the perfect one by its far atoms' core levels, and takes out the potential of a charged defect's images, as Kumagai and Oba's point charges (Phys. Rev. B 89, 195205) in the crystal's calculated static permittivity. Bader charges are from critic2, with the smooth valence density summed in the whole density's basins, so they can differ from all-electron ones. The warm-ups start from neutral atoms' density, which in a charged cell draws a harmless warning from VASP's mixer (BRMIX).", "definitions": "A positive shift is to a higher binding energy. It's that between two peaks of one sample, with one Fermi level, in the limit of few defects. A defect that moves the Fermi level also moves all the peaks together, which isn't counted. A charged defect's own potential is counted, with no screening by free carriers or by a nearby defect of the other sign. The initial-state part is from the Kohn–Sham core level in the ground state, and the screening part is the rest, which is negative where the electrons screen the hole better than at the reference. The final state is the one that an SCF with a closed shell reached, and there are no satellites, widths or intensities. Few atoms lie beside a dilute defect, so a shift doesn't show that its peak could be seen. A small v is a vacancy.", "lab_check": "This method missed its lab check, whose mark was a mean miss of 25%. On 36 shifts of a host's atom with one or two known bonds changed, r²SCAN's mean miss was 0.63 eV, or 56% of the measured shifts' mean size (59% in HSE06 and 52% in PBEsol). Of the 34 that were measured at 0.3 eV or more, it gave 33 the right sign and 1 almost no shift, but it gave the smaller shift of Si–H in silicon the wrong sign. All are lines of O, C, Si, Ge or As, so no metal's line was checked, and none was measured at a lone defect in a bulk crystal. They are of the same bond at a surface, at an interface or in a film, where its strain, screening and charge differ. Our shift was too large in 13 of the 14 where our defect was charged (mostly O–H), and too small in 15 of the 22 where it was neutral. On 6 shifts between two forms of a guest, mostly in heavily doped or implanted samples, r²SCAN's mean miss was 2.55 eV (89%), with every sign right. Most of that miss is from two shifts in SiO₂ between forms of opposite charge, which it made about 2.5 times too large.", "known_error": "In our tests in r²SCAN, a cell about twice as large moved 35 shifts at 16 charged defects by a mean 0.02 eV (1.5% of their mean size) and at most 0.08, and 12 shifts at 6 neutral ones by a mean 0.04 eV (6%) and at most 0.15, at a deep defect in silicon. A cutoff of 600 eV with harder PAW files for the light elements moved 20 shifts by a mean 0.01 eV (0.7%). Like atoms' core levels in the perfect cells differ by up to 0.04 eV, and mostly by under 0.01, so a shift of under 0.1 eV means little. Searching 47 defects again, with three times the random moves, found a state that was over 0.1 eV lower at 5 of their 154 stable charges (3%), all in oxides.", "lines": [{"line": "Ag 3d", "atom": "Ag2", "which": "the defect's own Ag", "neighbours_in_r²SCAN": "5 N at 2.06 to 2.55 Å and 5 Ga at 2.29 to 2.57 Å", "Bader_charge_in_r²SCAN_e": 0.33, "against": "the line of Ag_Ga(-2) in the same crystal", "shift_eV": {"r²SCAN": 3.43, "HSE06": 3.51, "PBEsol": 3.27}, "agreement_between_methods": "The three methods agree on the sign. They span 0.24 eV, or 7% of their mean size.", "parts_in_r²SCAN_eV": {"initial_state": 3.43, "screening": 0.0}, "alignment_and_images_included_in_r²SCAN_eV": 1.09, "reference_sites_in_r²SCAN": [{"neighbours": "4 N at 2.23 to 2.26 Å", "Bader_charge_e": 0.39}]}, {"line": "Ga 2p", "atom": "Ga1", "which": "part of the defect itself, on no site of Ga's own or sharing one", "neighbours_in_r²SCAN": "4 N at 1.86 to 2.11 Å, 1 Ag at 2.29 Å and 3 Ga at 2.58 to 2.68 Å", "Bader_charge_in_r²SCAN_e": 1.54, "against": "the line of Ga in the perfect crystal", "shift_eV": {"r²SCAN": 1.15, "HSE06": 1.23, "PBEsol": 1.09}, "agreement_between_methods": "The three methods agree on the sign. They span 0.14 eV, or 12% of their mean size.", "parts_in_r²SCAN_eV": {"initial_state": 1.34, "screening": -0.19}, "alignment_and_images_included_in_r²SCAN_eV": 0.46, "reference_sites_in_r²SCAN": [{"neighbours": "4 N at 1.95 Å", "Bader_charge_e": 1.61}]}, {"line": "N 1s", "atom": "N6", "which": "the N whose bonds the defect changes most, or one of several such, which is on or near a site of its own, 2.1 Å from the nearest part of the defect", "neighbours_in_r²SCAN": "3 Ga at 1.87 to 1.95 Å and 1 Ag at 2.06 Å", "Bader_charge_in_r²SCAN_e": -1.53, "against": "the line of N in the perfect crystal", "shift_eV": {"r²SCAN": -0.49, "HSE06": -0.5, "PBEsol": -0.41}, "agreement_between_methods": "The three methods agree on the sign. They span 0.09 eV, or 19% of their mean size.", "parts_in_r²SCAN_eV": {"initial_state": -0.32, "screening": -0.17}, "alignment_and_images_included_in_r²SCAN_eV": 0.45, "reference_sites_in_r²SCAN": [{"neighbours": "4 Ga at 1.95 Å", "Bader_charge_e": -1.61}]}], "structure_in_r²SCAN": {"shape": "One Ga lies between the sites, with 4 N at 1.86 to 2.11 Å, 1 Ag at 2.29 Å and 3 Ga at 2.58 to 2.68 Å. One Ag lies between the sites, with 5 N at 2.06 to 2.55 Å and 5 Ga at 2.29 to 2.57 Å. A 4-fold site of Ga is empty, 1.03 Å from the Ga and 1.42 Å from the Ag. Those two atoms are 2.29 Å apart.", "largest_force_eV_per_Å": 0.03, "triplet_above_the_closed_shell_at_this_structure_and_k_point_eV": 2.83, "nearest_and_most_shifted_atoms": {"columns": "atom, x, y and z (Å from the defect's middle), Bader charge (e), and initial-state shift (eV; Ag 3d, Ga 2p and N 1s) from its own site in the perfect crystal, or for one of the defect's own atoms from its reference", "rows": ["Ga1 0.395 -0.225 -0.985 +1.54 +1.34", "Ag2 -0.671 0.383 0.947 +0.33 +3.43", "N3 1.993 -1.147 -0.739 -1.60 +0.57", "N4 -1.377 -1.119 -0.751 -1.57 +0.74", "N5 0.288 1.757 -0.744 -1.57 +0.73", "N6 0.304 -0.176 2.678 -1.53 -0.32", "N7 0.298 -0.169 -3.095 -1.67 +1.03", "Ga8 -1.364 -1.172 2.822 +1.59 +0.34", "Ga9 0.336 1.766 2.826 +1.59 +0.33", "N10 -1.303 2.613 2.000 -1.59 +0.50", "N11 -2.922 -0.177 1.998 -1.59 +0.51", "Ga12 -1.347 2.676 -0.002 +1.59 +0.69", "Ga13 -2.995 -0.172 -0.008 +1.60 +0.70", "Ga14 2.044 -1.176 -2.718 +1.60 +0.75", "Ga15 0.272 1.820 -2.700 +1.61 +0.68", "Ga16 -1.439 -1.141 -2.708 +1.61 +0.68"]}, "references": {"Ag_Ga(-2)": "One Ag lies on a 4-fold site of Ga, with 4 N at 2.23 to 2.26 Å."}, "primitive_cell_Å": ["3.1839 0.0000 0.0000", "-1.5920 2.7574 0.0000", "0.0000 0.0000 5.1846"], "supercell_matrix": [[3, -1, 1], [-2, -3, 2], [1, -2, -2]], "nearest_image_Å": 12.6}, "run_times": ["r²SCAN relaxation in VASP, with core levels and a triplet's single point, 2 runs (156 to 157 atoms): 1,253 to 1,655 s each on 16 vCPUs (AMD EPYC, Intel Xeon).", "r²SCAN relaxation of the perfect cell in VASP, with core levels (156 atoms): 701 s on 16 vCPUs (AMD EPYC).", "r²SCAN single point in VASP, and its Bader charges in critic2, 3 runs (156 to 157 atoms): 590 to 803 s each on 16 vCPUs (AMD EPYC).", "r²SCAN single points without a core hole and with each, in VASP, from a semilocal warm-up, 4 runs (156 to 157 atoms): 970 to 1,887 s each on 16 vCPUs (AMD EPYC).", "HSE06 single point without a core hole, in VASP, from a semilocal warm-up, 3 runs (156 to 157 atoms): 2,700 to 3,015 s each on 16 vCPUs (AMD EPYC, Intel Xeon).", "HSE06 single point with a core hole, in VASP, from a semilocal warm-up, 6 runs (156 to 157 atoms): 1,786 to 2,904 s each on 16 vCPUs (AMD EPYC, Intel Xeon).", "PBEsol single points without a core hole and with each, in VASP, from a semilocal warm-up, 4 runs (156 to 157 atoms): 486 to 1,278 s each on 16 vCPUs (AMD EPYC, Intel Xeon).", "PBEsol single point without a core hole, in VASP, from a semilocal warm-up (156 atoms): 181 s on 16 vCPUs (Intel Xeon)."]}